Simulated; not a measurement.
{"formula": "BaSm2CuO5", "space_group": "Pnma", "property": "Bader charges", "method": {"name": "r²SCAN+U (U = 3 eV on Cu), with Bader's analysis of the density", "program": "our DFT code", "known_error": "In our tests on ten compounds of lanthanides with 4f in the core, our DFT code's charge on the lanthanide was 0.03 to 0.08 e higher than VASP's, and no other element's differed by more."}, "notes": ["Sites are numbered by element in the order of the structure's list, and are given only where an element's atoms differ by 0.05 e or more.", "A Bader charge is not an oxidation state: in a salt it's usually smaller, and in an alloy it also counts how the atoms share the space.", "Our own script averages the atoms' charges, and gives any maximum of the density on a bond between two like atoms of a non-metal or metalloid to those atoms.", "The remaining notes are on the crystal's structure and ground state.", "Sm is calculated as trivalent, with its 4f electrons held in the core, so their moment and levels are left out. Its PAW file is pslibrary's, regenerated with an added f projector that was set by agreement with VASP.", "Sm's empty 4f level may really lie below the conduction band, and narrow the gap.", "In our tests on ten oxides and oxychlorides of divalent Cu, the gap in r²SCAN with a U missed measured ones by 0.4 eV on average, and was from 1.0 too narrow to 0.4 too wide.", "r²SCAN+U can choose the wrong magnetic order, or give one to a crystal that really has none."], "structure": {"cell": {"a": 12.379, "b": 5.76, "c": 7.295}, "sites": [["Ba", "4c", 0.0936, 0.25, 0.0685], ["Sm", "4c", 0.2116, 0.25, 0.6134], ["Sm", "4c", 0.4258, 0.25, 0.8951], ["Cu", "4c", 0.3398, 0.25, 0.2848], ["O", "4c", 0.402, 0.25, 0.5752], ["O", "8d", 0.0675, 0.5107, 0.6675], ["O", "8d", 0.2276, 0.0078, 0.3501]], "relaxed_in": "r²SCAN+U (U = 3 eV on Cu)", "starting_structure": "a measured one from the Crystallography Open Database"}, "values": {"mean_charges_e": {"Ba": 1.55, "Sm": 2.13, "Cu": 1.07, "O": -1.38}, "charges_of_unlike_sites_e": {"O1": -1.42, "O2": -1.36, "O3": -1.37}, "mean_basin_volumes_Å3": {"Ba": 23.4, "Sm": 14.7, "Cu": 10.0, "O": 13.4}}, "ground_state": {"method": "r²SCAN+U", "program": "our DFT code", "energy_above_hull_meV_per_atom": 0, "magnetic_order_without_4f_moments": "antiferromagnetic"}, "run_times": {"this_property": ["Our DFT code, r²SCAN+U single point with Bader charges (72 atoms, 45 k-points, spin-polarised): 2.9 min on 16 vCPUs (AMD EPYC)."]}}